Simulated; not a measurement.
{"formula": "Ca2LaNi6Zn9", "space_group": "P6/mmm", "property": "relaxed structure and formation energy", "method": {"name": "r²SCAN", "program": "dft", "known_error": "On alloys and other crystals with few anions or none in our tests, it missed measured formation enthalpies by 0.05 eV per atom and volumes by 1.5% on average. Its competing phases and elements may have used any of our builds. Put on one zero, their energies agreed within 0.13 meV per atom in nine of ten, but about one magnetic run in fifty ended in another state."}, "notes": ["A learned potential took the relaxation's first steps, and DFT finished it. No distortion of lower symmetry was looked for, except any that an order of spins or orbitals brings, so the crystal may be unstable against one.", "The hull is built from a list of measured and predicted phases of these elements, in the same method. Most of those were relaxed by a learned potential and then loosely by DFT, which in a few left the potential's cell as it was.", "In our tests the cohesive energies of 22 transition metals missed by 0.4 eV per atom on average, and a compound carries its elements' errors in proportion.", "The states at the Fermi level are averaged over about 0.1 eV.", "A label such as Zn1 counts that element's sites, in the structure's order.", "Our list of phases has no other structure of this formula, so none was compared."], "values": {"formation_energy_eV_per_atom": -0.336, "energy_above_hull_meV_per_atom": 0, "cohesive_energy_eV_per_atom": 3.07, "band_gap_eV": 0.0, "states_at_fermi_level_per_eV_per_atom": 0.65, "unenhanced_sommerfeld_coefficient_mJ_per_K2_per_mol_of_atoms": 1.53, "density_g_per_cm3": 6.88, "volume_Å3_per_atom": 15.56, "magnetic_order": "none", "dimensions_of_bonding": 3, "is_polar": false, "nearest_neighbours_Å": {"Ni–Zn": 2.46, "La–Ni": 2.77, "Ca–Zn": 3.12}, "neighbours": {"Ca": "12 Zn (6 at 3.12 and 6 at 3.28 Å) and 6 Ni at 3.12 Å", "La": "6 Ni at 2.77 Å and 12 Zn at 3.35 Å", "Ni": "6 Zn (2 at 2.46 and 4 at 2.49 Å), 2 Ni at 2.77 Å, 1 La at 2.77 Å and 2 Ca at 3.12 Å", "Zn1": "4 Ni at 2.46 Å, 4 Zn at 2.73 Å and 4 Ca at 3.28 Å", "Zn2": "4 Ni at 2.49 Å, 4 Zn (2 at 2.64 and 2 at 2.73 Å), 2 Ca at 3.12 Å and 2 La at 3.35 Å"}, "lowest_mixture_of_other_formulas": [{"formula": "CaNi2Zn3", "space_group": "P6/mmm", "share_of_atoms": 0.667, "formation_energy_eV_per_atom": -0.31, "structure_is_from": "the Materials Project"}, {"formula": "LaNi2Zn3", "space_group": "P6/mmm", "share_of_atoms": 0.333, "formation_energy_eV_per_atom": -0.367, "structure_is_by_analogy": true}], "energy_above_that_mixture_meV_per_atom": -7}, "structure": {"cell": {"a": 8.858, "c": 4.122}, "sites": [["Ca", "2c", "1/3", "2/3", 0], ["La", "1b", 0, 0, 0.5], ["Ni", "6m", 0.1803, 0.3606, 0.5], ["Zn", "3g", 0.5, 0, 0.5], ["Zn", "6j", 0.2981, 0, 0]], "relaxed_in": "r²SCAN", "before_relaxation": {"source": "a guess, made by putting other elements into another crystal's structure, and relaxing or resizing it with learned potentials", "space_group": "P6/mmm", "cell": {"a": 8.915, "c": 4.082}, "sites": [["Ca", "2c", "1/3", "2/3", 0], ["La", "1b", 0, 0, 0.5], ["Ni", "6m", 0.1802, 0.3604, 0.5], ["Zn", "3g", 0.5, 0, 0.5], ["Zn", "6j", 0.2999, 0, 0]]}}, "notes_on_the_results": {"notes": ["The formation energy is relative to fcc Ca, double hcp La, ferromagnetic fcc Ni and hcp Zn.", "The relaxed crystal is itself among the listed phases, one built by analogy with a form of Ca₂EuNi₆Zn₉.", "No lower state came from starting with parallel or opposed spins."]}, "run_times": {"relaxation_and_ground_state": ["The learned potential PET-OMat, first guess at the structure, which DFT may not use (18 atoms): 13 s on 4 vCPUs (AMD EPYC).", "r²SCAN single point, 7 runs (18 atoms): from 10 s (144 k-points, light settings) to 34 s (144 k-points, spin-polarised, light settings) on 4 vCPUs (AMD EPYC), summing to 2.8 min.", "r²SCAN single point, 5 runs: from 13 s (18 atoms, 432 k-points) to 29 s (36 atoms, 72 k-points, spin-polarised, light settings) on 16 vCPUs, summing to 97 s.", "r²SCAN relaxation, 2 runs (18 atoms): 16 s (225 k-points, 6 steps) and 25 s (432 k-points, 4 steps) on 16 vCPUs (AMD EPYC).", "r²SCAN single point with band energies (18 atoms, 250 k-points, bands at 98 k-points): 20 s on 16 vCPUs (AMD EPYC).", "Together these used 54 vCPU-minutes."]}}